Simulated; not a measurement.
{"series": "Permittivity and gap: perovskite SrMO₃ with 2 Ca for Sr in 8 formula units, with its cations in a quasi-random order, stress-free", "what_changes": "M", "about": "These values are gathered from the members' own records, and the series may have further members that aren't given here. A pair of members is compared in the methods that have both. The methods disagree on it if two put it in opposite orders, each by more than any stated margin, and it's otherwise too close to tell if one is within that margin. Signs are counted likewise. A percentage is null where the mean size is within the margin. Agreement between methods doesn't show that they're right.", "quantities": [{"quantity": "1000 over the mean static permittivity", "methods_and_checks": [{"for": ["Hf", "Zr"], "about": "DFT in VASP at 0 K, in small ordered cells, from structures that the learned potential PET-MAD proposed. Each functional has its own relaxations. A ferroelectric cell's permittivity is that of one frozen domain. So a dopant or strain that makes it more polar can lower it here, and yet raise it at room temperature, by bringing the Curie point nearer. No such permittivity has a check against measurements. Of the checks against measurements that bear on such cells, r²SCAN+rVV10 passed 2 and missed 1, as the members' records say. It missed the check of changes with doping and alloying. A doped cell is one arrangement in one shape of cell, either of which can decide the sign of a change."}, {"for": ["Ti"], "about": "DFT in VASP at 0 K, in small ordered cells, from structures that the learned potential PET-MAD proposed. Each functional has its own relaxations. A ferroelectric cell's permittivity is that of one frozen domain. So a dopant or strain that makes it more polar can lower it here, and yet raise it at room temperature, by bringing the Curie point nearer. No such permittivity has a check against measurements. Of the checks against measurements that bear on such cells, r²SCAN+rVV10 passed 2 and missed 3, as the members' records say. It missed the check of changes with doping and alloying. A doped cell is one arrangement in one shape of cell, either of which can decide the sign of a change. Undoped SrTiO₃ is slightly ferroelectric here in r²SCAN+rVV10 and PBEsol, but not in the LDA, so a change that undoes this can raise its permittivity. The real crystal isn't polar even when cold, because of its ions' quantum motion, which is left out here."}], "members": [{"member": "Hf", "note": "As the cell repeats, its added Ca atoms form endless rows of sites under 4 Å apart.", "r²SCAN+rVV10": 36.2, "PBEsol": 32.9, "LDA": 35.6}, {"member": "Ti", "note": "As the cell repeats, its added Ca atoms form endless rows of sites under 4 Å apart. Its own record lists a doubt."}, {"member": "Zr", "note": "As the cell repeats, its added Ca atoms form endless rows of sites under 4 Å apart.", "r²SCAN+rVV10": 28.7, "PBEsol": 26.2, "LDA": 29.8}]}, {"quantity": "the permittivity between fields of ±1 MV/cm along the most polarisable axis", "methods_and_checks": [{"for": ["Hf", "Zr"], "about": "DFT in VASP at 0 K, in small ordered cells, from structures that the learned potential PET-MAD proposed. Each functional has its own relaxations. For such cells it has no check against measurements. A doped cell is one arrangement in one shape of cell, either of which can decide the sign of a change."}, {"for": ["Ti"], "about": "DFT in VASP at 0 K, in small ordered cells, from structures that the learned potential PET-MAD proposed. Each functional has its own relaxations. Of the checks against measurements that bear on such cells, r²SCAN+rVV10 passed none and missed 1, as the members' records say. A doped cell is one arrangement in one shape of cell, either of which can decide the sign of a change."}], "members": [{"member": "Hf", "note": "As the cell repeats, its added Ca atoms form endless rows of sites under 4 Å apart.", "r²SCAN+rVV10": 29.9, "PBEsol": 33.6, "LDA": 31.3}, {"member": "Ti", "note": "As the cell repeats, its added Ca atoms form endless rows of sites under 4 Å apart. Its own record lists a doubt."}, {"member": "Zr", "note": "As the cell repeats, its added Ca atoms form endless rows of sites under 4 Å apart.", "r²SCAN+rVV10": 38.6, "PBEsol": 42.7, "LDA": 38.9}]}, {"quantity": "the gap, in eV", "methods_and_checks": ["DFT in VASP at 0 K, in small ordered cells, from structures that the learned potential PET-MAD proposed. Each functional has its own relaxations, but for the hybrids and any G₀W₀, which are on the r²SCAN+rVV10 structures. Of the checks against measurements that bear on such cells, HSE06 passed 1 and missed none, as the members' records say. A doped cell is one arrangement in one shape of cell, either of which can decide the sign of a change."], "members": [{"member": "Hf", "note": "As the cell repeats, its added Ca atoms form endless rows of sites under 4 Å apart.", "r²SCAN+rVV10": 4.82, "PBEsol": 4.22, "LDA": 4.19, "HSE06": 5.91, "dielectric-dependent hybrid": 6.43}, {"member": "Ti", "note": "As the cell repeats, its added Ca atoms form endless rows of sites under 4 Å apart. Its own record lists a doubt.", "r²SCAN+rVV10": 2.49, "PBEsol": 2.1, "LDA": 2.11, "HSE06": 3.62, "dielectric-dependent hybrid": 3.57}, {"member": "Zr", "note": "As the cell repeats, its added Ca atoms form endless rows of sites under 4 Å apart.", "r²SCAN+rVV10": 4.36, "PBEsol": 3.82, "LDA": 3.85, "HSE06": 5.43, "dielectric-dependent hybrid": 5.85}], "agreement": {"margin": 0.02, "all methods": {"on_each_member's_sign": {"agree": 3, "disagree": 0}, "on_each_pair's_order": {"agree": 3, "disagree": 0}}, "PBEsol against r²SCAN+rVV10": {"on_each_member's_sign": {"agree": 3, "disagree": 0}, "on_each_pair's_order": {"agree": 3, "disagree": 0}, "mean_difference": -0.51, "mean_absolute_difference_as_percent_of_the_mean_size": 13.1, "mean_absolute_difference_in_changes_between_members_as_percent_of_their_mean_size": 9.0}, "LDA against r²SCAN+rVV10": {"on_each_member's_sign": {"agree": 3, "disagree": 0}, "on_each_pair's_order": {"agree": 3, "disagree": 0}, "mean_difference": -0.507, "mean_absolute_difference_as_percent_of_the_mean_size": 13.0, "mean_absolute_difference_in_changes_between_members_as_percent_of_their_mean_size": 10.7}, "HSE06 against r²SCAN+rVV10": {"on_each_member's_sign": {"agree": 3, "disagree": 0}, "on_each_pair's_order": {"agree": 3, "disagree": 0}, "mean_difference": 1.1, "mean_absolute_difference_as_percent_of_the_mean_size": 28.2, "mean_absolute_difference_in_changes_between_members_as_percent_of_their_mean_size": 2.6}, "dielectric-dependent hybrid against r²SCAN+rVV10": {"on_each_member's_sign": {"agree": 3, "disagree": 0}, "on_each_pair's_order": {"agree": 3, "disagree": 0}, "mean_difference": 1.39, "mean_absolute_difference_as_percent_of_the_mean_size": 35.8, "mean_absolute_difference_in_changes_between_members_as_percent_of_their_mean_size": 22.7}}}]}